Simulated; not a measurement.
{"material": "Cr(110) on Mg₂SiO₄(100) (olivine structure)", "family": "metal films on oxides and halides", "design": {"metal": "Cr(110)", "substrate": "Mg2SiO4(100)"}, "interface": "Cr(110) on Mg₂SiO₄(100) (olivine structure)", "metal_structure": "bcc", "model": "A clean film on a clean face, at 0 K. It is strained to a common cell with at least six of its atoms to a layer, and never to a smaller one or a multiple of that, even where the two lattices match, so it usually meets the face at many different sites. The work of adhesion is the work to part them, or twice the metal's surface energy if that is less. The contact angle follows from it by the Young–Dupré equation.", "method": "r²SCAN+rVV10 with PAW at 450 eV, in our DFT code. The learned potential PET-MAD searched for the face's reconstruction and the film's placing, and DFT relaxed the lowest that it found, with the ceramic's lower half held and the film's outer layers rigid. There is no dipole correction. Each material's crystal and surface energy, and an insulator's band edges, were calculated once beforehand, and aren't among this design's timed runs.", "check_against_measurements": {"summary": "The work of adhesion was compared with published wetting, mostly read at second hand (Harding 1970, Ogino 1973, Li 1992, Gladkikh 2015, and others). Nearly all is of liquid drops, whose works were divided by 0.78, the median ratio of the liquids' measured tensions to the calculated surface energies. On 46 pairs, changes were 0.73 J/m² off, against 0.84 for predicting none, but changes of substrate alone were no better than predicting none, and Fe, Co and Ni on silica came out about 1 J/m² too low. So the least change is supported only for a change of metal. A single contact angle, fitted to all pairs, does better, at 0.60. Pairs that reacted in the laboratory were left out, though some are allowed here, such as Ti on MgO. The angle was not scored, and the height and the barrier are unchecked. Three pairs that were found later, on Y₂O₃ and BaTiO₃, were missed by 0.4 to 0.6 J/m², and leave those figures nearly as they are. Only 16 of the listed crystals were compared, so the rest are unchecked, as are films of Sb, Bi and compounds.", "properties": {"work of adhesion": {"bar": "missed, with an error in a change of 0.73 J/m² where at most 0.45 was allowed, and 73% of signs right where 80% were needed", "least_change_taken_as_resolved": "0.8 J/m²"}}, "failed": {"a work of adhesion's change between two substrates": "an error in a change of 0.68 J/m², against a bar of 0.45 and 0.60 for predicting no change"}}, "warnings": ["This method makes chromium far too magnetic, with 2.4 to 2.8 μB inside test films and a lattice constant of 2.945 Å in our DFT code, and 2.7 μB and 2.950 Å for the crystal in VASP, against a measured 0.62 μB and 2.884 Å (as quoted by Harris-Lee et al. 2021, arXiv:2103.02532). Held nonmagnetic, in cells of other strains, its surface energy was a quarter higher, and its work to part about 0.1 J/m² higher on three oxides and 1.0 higher on one nitride. So its values needn't be real chromium's.", "The pair was screened for reactions by a potential with no spin, which can miss this metal's."], "work_of_adhesion_J_per_m2": 1.22, "work_to_part_J_per_m2": 1.22, "work_to_part_before_sides_relax_J_per_m2": 1.54, "work_to_part_by_PET_MAD_J_per_m2": 0.92, "given_back_as_sides_relax_J_per_m2": {"film": 0.16, "ceramic": 0.16}, "contact_angle_degrees": 128, "metal_surface_energy_J_per_m2": 3.13, "ceramic_surface_energy_mean_of_both_faces_J_per_m2": 1.37, "first_layer_above_highest_ceramic_atom_angstrom": 2.11, "first_layer_to_nearest_ceramic_atom": {"Cr–Mg": {"least_angstrom": 2.54, "mean_angstrom": 3.01, "film_atoms": 18, "film_atoms_near_the_least": 10, "near_means_within_angstrom": 0.35}, "Cr–O": {"least_angstrom": 2.25, "mean_angstrom": 2.82, "film_atoms": 18, "film_atoms_near_the_least": 8, "near_means_within_angstrom": 0.35}, "Cr–Si": {"least_angstrom": 3.12, "mean_angstrom": 3.73, "film_atoms": 18, "film_atoms_near_the_least": 10, "near_means_within_angstrom": 0.35}}, "in_the_top_angstrom_of_a_cell_of_the_bare_face": "1 Mg, 2 O and 1 Si", "area_angstrom2": 113.0, "film_principal_strains": [0.0583, -0.0328], "angle_as_laid_between_film_shortest_in_plane_bond_and_face_shortest_repeat_degrees": 32.1, "k_mesh": [3, 2, 1], "electron_barrier_with_HSE06_edges_eV": 2.42, "ceramic_HSE06_gap_on_its_mesh_eV": 6.75, "barrier_range_over_the_middle_atoms_eV": 0.42, "barrier_definition": "The bulk's HSE06 conduction edge, lined up on the electrostatic potential at the slab's middle atoms, less the slab's r²SCAN+rVV10 Fermi level. The range is the span of those atoms' line-ups. That span is between single sites of a thin, relaxed slab, and isn't the mean's error. In 173 test designs the innermost atoms alone moved the mean by at most about 0.25 eV.", "bulk_HSE06_and_r2SCAN_edges_seconds_on_16_CPUs": 66, "crystals": ["Mg₂SiO₄ is indexed in Pnma, with a = 10.146 Å, b = 5.956 Å, c = 4.743 Å, as DFT relaxed it. It started from the Crystallography Open Database's entry 9014297, which PET-MAD relaxed first."], "structure_relaxed_by_PET_MAD": {"cell_angstrom": [[0.0, -9.486, 0.0], [11.911, -4.743, 0.0], [0.0, 0.0, 27.918]], "elements": ["Mg", "Mg", "Mg", "Mg", "O", "O", "O", "O", "O", "O", "O", "O", "Si", "Si", "Si", "Si", "O", "O", "O", "O", "O", "O", "O", "O", "Mg", "Mg", "Mg", "Mg", "Mg", "Mg", "Mg", "Mg", "O", "O", "O", "O", "O", "O", "O", "O", "Si", "Si", "Si", "Si", "O", "O", "O", "O", "O", "O", "O", "O", "Mg", "Mg", "Mg", "Mg", "Mg", "Mg", "Mg", "Mg", "O", "O", "O", "O", "O", "O", "O", "O", "Si", "Si", "Si", "Si", "O", "O", "O", "O", "O", "O", "O", "O", "Mg", "Mg", "Mg", "Mg", "Mg", "Mg", "Mg", "Mg", "O", "O", "O", "O", "O", "O", "O", "O", "Si", "Si", "Si", "Si", "O", "O", "O", "O", "O", "O", "O", "O", "Mg", "Mg", "Mg", "Mg", "Cr", "Cr", "Cr", "Cr", "Cr", "Cr", "Cr", "Cr", "Cr", "Cr", "Cr", "Cr", "Cr", "Cr", "Cr", "Cr", "Cr", "Cr", "Cr", "Cr", "Cr", "Cr", "Cr", "Cr", "Cr", "Cr", "Cr", "Cr", "Cr", "Cr", "Cr", "Cr", "Cr", "Cr", "Cr", "Cr", "Cr", "Cr", "Cr", "Cr", "Cr", "Cr", "Cr", "Cr", "Cr", "Cr", "Cr", "Cr", "Cr", "Cr", "Cr", "Cr", "Cr", "Cr", "Cr", "Cr", "Cr", "Cr", "Cr", "Cr", "Cr", "Cr", "Cr", "Cr", "Cr", "Cr", "Cr", "Cr", "Cr", "Cr", "Cr", "Cr"], "positions_angstrom": [[4.464, -6.914, 5.5], [4.464, -2.17, 5.5], [10.42, -6.914, 5.5], [10.42, -11.657, 5.5], [2.818, -6.077, 5.678], [2.818, -1.334, 5.678], [8.774, -6.077, 5.678], [8.774, -10.82, 5.678], [0.155, -6.078, 5.678], [0.155, -1.334, 5.678], [6.11, -6.078, 5.678], [6.11, -10.821, 5.678], [1.487, -6.73, 6.356], [1.487, -1.987, 6.356], [7.442, -6.73, 6.356], [7.442, -11.473, 6.356], [1.487, -8.321, 6.511], [1.487, -3.578, 6.511], [7.443, -8.321, 6.511], [7.443, -3.578, 6.511], [4.465, -8.232, 6.859], [4.465, -3.488, 6.859], [10.42, -8.232, 6.859], [10.42, -12.975, 6.859], [6.004, -9.463, 7.341], [6.004, -4.72, 7.341], [0.048, -4.72, 7.341], [0.048, -9.463, 7.341], [2.926, -9.463, 7.342], [2.926, -4.72, 7.342], [8.882, -9.463, 7.342], [8.882, -4.72, 7.342], [1.487, -6.024, 7.875], [1.487, -1.28, 7.875], [7.443, -6.024, 7.875], [7.443, -10.767, 7.875], [4.465, -5.875, 8.245], [4.465, -10.618, 8.245], [10.421, -5.875, 8.245], [10.421, -10.618, 8.245], [4.465, -7.482, 8.363], [4.465, -2.739, 8.363], [10.421, -7.482, 8.363], [10.421, -12.225, 8.363], [3.168, -8.188, 9.05], [3.168, -3.445, 9.05], [9.124, -8.188, 9.05], [9.124, -12.931, 9.05], [5.763, -8.188, 9.05], [5.763, -3.444, 9.05], [11.718, -8.188, 9.05], [11.718, -12.931, 9.05], [1.489, -7.156, 9.618], [1.489, -2.413, 9.618], [7.445, -7.156, 9.618], [7.445, -11.899, 9.618], [4.472, -4.79, 10.202], [4.472, -9.534, 10.202], [10.422, -4.771, 10.203], [10.422, -9.514, 10.203], [2.8, -5.814, 10.759], [2.8, -10.557, 10.759], [8.748, -5.805, 10.752], [8.748, -10.548, 10.752], [0.194, -5.794, 10.768], [0.194, -1.05, 10.768], [6.135, -5.825, 10.745], [6.135, -10.568, 10.745], [1.504, -5.095, 11.444], [1.504, -9.838, 11.444], [7.432, -5.112, 11.424], [7.432, -9.856, 11.424], [1.506, -8.23, 11.581], [1.506, -3.487, 11.581], [7.435, -8.248, 11.541], [7.435, -3.505, 11.541], [4.454, -8.477, 12.069], [4.454, -3.734, 12.069], [10.431, -8.369, 11.983], [10.431, -13.112, 11.983], [5.947, -7.163, 12.52], [5.947, -11.906, 12.52], [11.876, -7.047, 12.502], [11.876, -11.79, 12.502], [3.031, -7.107, 12.475], [3.031, -2.364, 12.475], [8.965, -7.074, 12.472], [8.965, -11.817, 12.472], [1.512, -5.838, 12.932], [1.512, -1.094, 12.932], [7.436, -5.872, 12.902], [7.436, -10.616, 12.902], [4.494, -6.058, 13.367], [4.494, -10.801, 13.367], [10.412, -5.902, 13.349], [10.412, -10.645, 13.349], [4.503, -9.213, 13.572], [4.503, -4.47, 13.572], [10.408, -9.054, 13.506], [10.408, -4.311, 13.506], [3.196, -8.605, 14.355], [3.196, -3.862, 14.355], [9.06, -8.391, 14.156], [9.06, -3.648, 14.156], [5.851, -8.551, 14.226], [5.851, -3.808, 14.226], [11.719, -8.339, 14.198], [11.719, -13.082, 14.198], [1.44, -9.42, 14.447], [1.44, -4.676, 14.447], [7.527, -9.529, 14.444], [7.527, -4.786, 14.444], [8.804, -8.238, 16.46], [4.899, -6.718, 16.54], [0.73, -5.22, 16.83], [10.1, -5.778, 16.598], [5.972, -3.926, 16.446], [2.137, -2.531, 16.584], [7.517, -11.062, 16.698], [3.437, -9.226, 16.503], [11.534, -12.677, 16.392], [10.1, -10.522, 16.598], [5.972, -8.669, 16.446], [2.137, -7.275, 16.584], [11.534, -7.934, 16.392], [7.517, -6.319, 16.699], [3.437, -4.483, 16.503], [8.804, -3.495, 16.46], [4.899, -1.975, 16.54], [0.73, -0.476, 16.83], [10.702, -9.152, 18.4], [6.781, -7.568, 18.418], [2.844, -5.942, 18.393], [12.053, -6.559, 18.468], [8.101, -4.884, 18.388], [4.139, -3.324, 18.394], [9.494, -11.782, 18.365], [5.438, -10.177, 18.383], [1.509, -8.565, 18.465], [8.101, -9.628, 18.388], [4.139, -8.067, 18.394], [12.053, -11.302, 18.468], [9.494, -7.039, 18.365], [5.438, -5.433, 18.383], [1.509, -3.822, 18.465], [6.781, -2.825, 18.418], [2.844, -1.199, 18.393], [10.702, -4.409, 18.4], [8.768, -8.342, 20.336], [4.798, -6.761, 20.336], [0.827, -5.18, 20.336], [10.092, -5.706, 20.336], [6.121, -4.126, 20.336], [2.15, -2.544, 20.336], [7.444, -10.977, 20.336], [3.474, -9.396, 20.336], [11.415, -12.558, 20.336], [10.092, -10.45, 20.336], [6.121, -8.869, 20.336], [2.15, -7.288, 20.336], [11.415, -7.815, 20.336], [7.444, -6.234, 20.336], [3.474, -4.652, 20.336], [8.768, -3.598, 20.336], [4.798, -2.017, 20.336], [0.827, -0.436, 20.336], [10.753, -9.132, 22.418], [6.783, -7.551, 22.418], [2.812, -5.97, 22.418], [12.077, -6.497, 22.418], [8.106, -4.916, 22.418], [4.136, -3.335, 22.418], [9.43, -11.767, 22.418], [5.459, -10.186, 22.418], [1.489, -8.605, 22.418], [8.106, -9.659, 22.418], [4.136, -8.078, 22.418], [12.077, -11.24, 22.418], [9.43, -7.024, 22.418], [5.459, -5.443, 22.418], [1.489, -3.862, 22.418], [6.783, -2.808, 22.418], [2.812, -1.227, 22.418], [10.753, -4.389, 22.418]]}, "structure_relaxed_by_DFT": {"cell_angstrom": [[0.0, -9.486, 0.0], [11.911, -4.743, 0.0], [0.0, 0.0, 27.918]], "elements": ["Mg", "Mg", "Mg", "Mg", "O", "O", "O", "O", "O", "O", "O", "O", "Si", "Si", "Si", "Si", "O", "O", "O", "O", "O", "O", "O", "O", "Mg", "Mg", "Mg", "Mg", "Mg", "Mg", "Mg", "Mg", "O", "O", "O", "O", "O", "O", "O", "O", "Si", "Si", "Si", "Si", "O", "O", "O", "O", "O", "O", "O", "O", "Mg", "Mg", "Mg", "Mg", "Mg", "Mg", "Mg", "Mg", "O", "O", "O", "O", "O", "O", "O", "O", "Si", "Si", "Si", "Si", "O", "O", "O", "O", "O", "O", "O", "O", "Mg", "Mg", "Mg", "Mg", "Mg", "Mg", "Mg", "Mg", "O", "O", "O", "O", "O", "O", "O", "O", "Si", "Si", "Si", "Si", "O", "O", "O", "O", "O", "O", "O", "O", "Mg", "Mg", "Mg", "Mg", "Cr", "Cr", "Cr", "Cr", "Cr", "Cr", "Cr", "Cr", "Cr", "Cr", "Cr", "Cr", "Cr", "Cr", "Cr", "Cr", "Cr", "Cr", "Cr", "Cr", "Cr", "Cr", "Cr", "Cr", "Cr", "Cr", "Cr", "Cr", "Cr", "Cr", "Cr", "Cr", "Cr", "Cr", "Cr", "Cr", "Cr", "Cr", "Cr", "Cr", "Cr", "Cr", "Cr", "Cr", "Cr", "Cr", "Cr", "Cr", "Cr", "Cr", "Cr", "Cr", "Cr", "Cr", "Cr", "Cr", "Cr", "Cr", "Cr", "Cr", "Cr", "Cr", "Cr", "Cr", "Cr", "Cr", "Cr", "Cr", "Cr", "Cr", "Cr", "Cr"], "positions_angstrom": [[4.464, -6.914, 5.5], [4.464, -2.17, 5.5], [10.42, -6.914, 5.5], [10.42, -11.657, 5.5], [2.818, -6.077, 5.678], [2.818, -1.334, 5.678], [8.774, -6.077, 5.678], [8.774, -10.82, 5.678], [0.155, -6.078, 5.678], [0.155, -1.334, 5.678], [6.11, -6.078, 5.678], [6.11, -10.821, 5.678], [1.487, -6.73, 6.356], [1.487, -1.987, 6.356], [7.442, -6.73, 6.356], [7.442, -11.473, 6.356], [1.487, -8.321, 6.511], [1.487, -3.578, 6.511], [7.443, -8.321, 6.511], [7.443, -3.578, 6.511], [4.465, -8.232, 6.859], [4.465, -3.488, 6.859], [10.42, -8.232, 6.859], [10.42, -12.975, 6.859], [6.004, -9.463, 7.341], [6.004, -4.72, 7.341], [0.048, -4.72, 7.341], [0.048, -9.463, 7.341], [2.926, -9.463, 7.342], [2.926, -4.72, 7.342], [8.882, -9.463, 7.342], [8.882, -4.72, 7.342], [1.487, -6.024, 7.875], [1.487, -1.28, 7.875], [7.443, -6.024, 7.875], [7.443, -10.767, 7.875], [4.465, -5.875, 8.245], [4.465, -10.618, 8.245], [10.421, -5.875, 8.245], [10.421, -10.618, 8.245], [4.465, -7.482, 8.363], [4.465, -2.739, 8.363], [10.421, -7.482, 8.363], [10.421, -12.225, 8.363], [3.168, -8.188, 9.05], [3.168, -3.445, 9.05], [9.124, -8.188, 9.05], [9.124, -12.931, 9.05], [5.763, -8.188, 9.05], [5.763, -3.444, 9.05], [11.718, -8.188, 9.05], [11.718, -12.931, 9.05], [1.489, -7.156, 9.618], [1.489, -2.413, 9.618], [7.445, -7.156, 9.618], [7.445, -11.899, 9.618], [4.469, -4.785, 10.186], [4.469, -9.529, 10.186], [10.422, -4.777, 10.172], [10.422, -9.52, 10.172], [2.804, -5.82, 10.738], [2.804, -10.563, 10.738], [8.741, -5.811, 10.711], [8.741, -10.554, 10.711], [0.199, -5.798, 10.737], [0.199, -1.055, 10.737], [6.126, -5.83, 10.716], [6.126, -10.573, 10.716], [1.508, -5.103, 11.421], [1.508, -9.846, 11.421], [7.427, -5.121, 11.388], [7.427, -9.864, 11.388], [1.51, -8.237, 11.553], [1.51, -3.494, 11.553], [7.429, -8.257, 11.521], [7.429, -3.514, 11.521], [4.454, -8.47, 12.043], [4.454, -3.727, 12.043], [10.42, -8.375, 11.921], [10.42, -13.118, 11.921], [5.936, -7.156, 12.484], [5.936, -11.899, 12.484], [11.874, -7.06, 12.444], [11.874, -11.803, 12.444], [3.028, -7.108, 12.452], [3.028, -2.364, 12.452], [8.966, -7.083, 12.422], [8.966, -11.826, 12.422], [1.506, -5.848, 12.906], [1.506, -1.105, 12.906], [7.436, -5.89, 12.858], [7.436, -10.633, 12.858], [4.49, -6.046, 13.344], [4.49, -10.789, 13.344], [10.414, -5.918, 13.292], [10.414, -10.661, 13.292], [4.492, -9.199, 13.543], [4.492, -4.456, 13.543], [10.413, -9.07, 13.432], [10.413, -4.327, 13.432], [3.18, -8.597, 14.332], [3.18, -3.854, 14.332], [9.074, -8.416, 14.124], [9.074, -3.672, 14.124], [5.836, -8.544, 14.231], [5.836, -3.801, 14.231], [11.727, -8.357, 14.119], [11.727, -13.1, 14.119], [1.422, -9.454, 14.425], [1.422, -4.71, 14.425], [7.524, -9.555, 14.378], [7.524, -4.812, 14.378], [8.823, -8.255, 16.384], [4.808, -6.647, 16.511], [0.807, -5.184, 16.846], [10.114, -5.707, 16.561], [6.121, -4.078, 16.46], [2.13, -2.425, 16.552], [7.47, -10.928, 16.69], [3.423, -9.294, 16.47], [11.512, -12.614, 16.301], [10.114, -10.45, 16.561], [6.121, -8.822, 16.46], [2.13, -7.168, 16.552], [11.512, -7.871, 16.301], [7.47, -6.185, 16.69], [3.423, -4.55, 16.47], [8.823, -3.511, 16.384], [4.808, -1.904, 16.511], [0.807, -0.441, 16.846], [10.733, -9.101, 18.643], [6.795, -7.532, 18.631], [2.855, -5.93, 18.654], [12.067, -6.51, 18.673], [8.118, -4.865, 18.627], [4.152, -3.292, 18.608], [9.464, -11.751, 18.624], [5.447, -10.138, 18.62], [1.513, -8.556, 18.68], [8.118, -9.609, 18.627], [4.152, -8.035, 18.608], [12.067, -11.253, 18.673], [9.464, -7.008, 18.624], [5.447, -5.395, 18.62], [1.513, -3.813, 18.68], [6.795, -2.788, 18.631], [2.855, -1.187, 18.654], [10.733, -4.358, 18.643], [8.782, -8.312, 20.726], [4.811, -6.731, 20.726], [0.841, -5.15, 20.726], [10.105, -5.677, 20.726], [6.135, -4.096, 20.726], [2.164, -2.515, 20.726], [7.458, -10.947, 20.726], [3.488, -9.366, 20.726], [11.429, -12.528, 20.726], [10.105, -10.42, 20.726], [6.135, -8.839, 20.726], [2.164, -7.258, 20.726], [11.428, -7.785, 20.726], [7.458, -6.204, 20.726], [3.488, -4.623, 20.726], [8.782, -3.569, 20.726], [4.811, -1.988, 20.726], [0.841, -0.407, 20.726], [10.767, -9.103, 22.809], [6.796, -7.522, 22.809], [2.826, -5.941, 22.809], [12.09, -6.468, 22.809], [8.12, -4.887, 22.809], [4.149, -3.306, 22.809], [9.443, -11.738, 22.809], [5.473, -10.157, 22.809], [1.502, -8.576, 22.809], [8.12, -9.63, 22.809], [4.149, -8.049, 22.809], [12.09, -11.211, 22.809], [9.443, -6.995, 22.809], [5.473, -5.414, 22.809], [1.502, -3.833, 22.809], [6.796, -2.779, 22.809], [2.826, -1.198, 22.809], [10.767, -4.36, 22.809]]}, "run_times": ["search of a film's placings with PET-MAD (184 atoms): 219 s on 16 vCPUs (AMD EPYC).", "r²SCAN+rVV10 relaxation of a slab in our DFT code (184 atoms): 933 s on 60 vCPUs (Intel Xeon).", "r²SCAN+rVV10 relaxation of a slab in our DFT code, 5 runs (72 to 112 atoms): 65 to 518 s each on 16 vCPUs (AMD EPYC).", "r²SCAN+rVV10 levels of a slab in our DFT code (184 atoms): 145 s on 60 vCPUs (Intel Xeon)."]}